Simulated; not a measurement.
{"formula": "BaAg2O2", "space_group": "I4_1/amd", "property": "orbital make-up of the electronic states", "method": {"name": "r²SCAN, with Löwdin's projections of the states", "program": "our DFT code", "known_error": "In our tests on 61 crystals, our DFT code and VASP agreed within 0.05 eV on a centre and 1 point on a share nine times in ten, but another choice of orbitals often changes a share by 10 to 60% of itself, and typically moves a centre by 0.1 eV, or by 0.3 for an early metal's d and 0.7 for a metal's p."}, "notes": ["Our DFT code projects the states on free atoms' orbitals, made orthogonal by Löwdin's method, and our own script averages over energy, so counts and shares are approximate.", "A shell's centre is the mean energy of the middle 80% of its filled states, over all its element's atoms, and its marks are the means around their 10% and 90% points. Its count includes its share of the bonds, so a formally empty shell has one too.", "What a shell has below the lowest energy that is counted, as in the 2s bands of N, O and F, is left out, so its count can be short.", "Energies are from the valence-band top, and states are counted down to −12 eV, or −17 for Ba 5p. A shell may have gaps between its marks, so its centre is a mean and needn't be a level. Weight in a distant band can pull a mark far out, and the centre too.", "The shares of the highest filled and the lowest empty state are means over any states that are degenerate with them. Those within 0.3 eV can differ, since a flatter band nearby can outweigh that state.", "The empty d shell of Ba is projected on for the shares, and not for the counts.", "The d shell of Ba is wide enough to take in part of the neighbours' states, so its weight in the filled states can be too high.", "These states are calculated without spin–orbit coupling, which would split Ba 5p.", "The remaining notes are on the crystal's structure and ground state.", "r²SCAN puts Cu's and Ag's filled d levels too high, so such a compound's gap is typically 0.8 to 1.5 eV too narrow, and can close."], "caution": "Some of these results are doubtful; see the notes after them.", "structure": {"origin_choice": 2, "cell": {"a": 5.856, "c": 10.813}, "sites": [["Ag", "8c", 0, 0, 0], ["Ba", "4b", 0, 0.25, 0.375], ["O", "8e", 0, 0.25, 0.1363]], "relaxed_in": "r²SCAN", "starting_structure": "a calculated one from the Materials Project"}, "values": {"filled_shells": {"Ag 4d": {"electrons_per_atom": 9.7, "centre_eV": -3.27, "lower_mark_eV": -4.7, "upper_mark_eV": -1.3}, "Ba 5p": {"electrons_per_atom": 5.9, "centre_eV": -11.65, "lower_mark_eV": -12.0, "upper_mark_eV": -10.8}, "O 2p": {"electrons_per_atom": 5.2, "centre_eV": -2.48, "lower_mark_eV": -5.0, "upper_mark_eV": -0.6}}, "shares_within_0.3_eV_of_the_valence_band_top_percent": {"Ag 4d": 43, "O 2p": 39, "Ba 5d": 3, "the rest": 15}, "shares_within_0.3_eV_of_the_conduction_band_bottom_percent": {"Ag 4d": 22, "O 2p": 22, "Ba 5d": 3, "the rest": 52}, "shares_of_the_highest_filled_state_percent": {"O 2p": 44, "Ag 4d": 44, "Ba 5d": 1, "the rest": 11}, "shares_of_the_lowest_empty_state_percent": {"Ag 4d": 27, "O 2p": 22, "Ba 5d": 2, "the rest": 49}}, "ground_state": {"method": "r²SCAN", "program": "our DFT code", "energy_above_hull_meV_per_atom": 17, "magnetic_order": "none"}, "notes_on_the_results": {"notes": ["The highest energy at which Ba 5p holds most of the states is −11.19 eV, and the next band begins 5.80 eV above that.", "The rest of the states lies in shells that aren't named, such as most elements' outer s, or in no orbital, as between the atoms. At the conduction-band bottom it is so large that the named shells are a poor description. Most metals' empty p shells aren't projected on, so their neighbours' counts and shares take in part of that weight."]}, "run_times": {"this_property": ["Our DFT code, r²SCAN single point with density of states, 2 runs (10 atoms, 5×5×5 k-mesh, 11×11×11 k-mesh for the density of states): 10 to 13 s each on 16 vCPUs (AMD EPYC).", "Of these, the runs added for the analysis of the shells (methods run: r²SCAN) used 2.7 vCPU-minutes.", "Of these, the runs added for the analysis of the band edges (methods run: r²SCAN) used 3.5 vCPU-minutes.", "A calculation may also rest on runs that weren't added for it."]}}